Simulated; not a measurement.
{"formula": "RbVO3", "space_group": "Pbcm", "property": "surface energy and band edges", "of": {"face": "(0 1 0)", "termination": "O, with Rb at 0.73 Å beneath it as cut"}, "method": {"name": "r²SCAN on a slab, with HSE06 for the band edges that are marked so", "program": "dft", "known_error": "In our tests on ten faces, ionisation energies were on average 0.4 eV off in HSE06 and 0.8 in r²SCAN, and up to 1.1 and 1.7 too low (MgO), and seven faces' affinities 0.3 and 0.4 eV off on average, and up to 0.9 and 1.2; the surface energy is untested."}, "notes": ["The band edges are the crystal's own, and leave out the face's states in the gap.", "The cut breaks 19.8 Rb–O (2.90 to 3.24 Å) bonds per nm², for the two new faces together.", "The slab is bare and stoichiometric. A learned potential (PET-OMat) chose its cut and starting positions, from which r²SCAN relaxed it, with its middle held. A reconstruction may have been missed.", "The remaining notes are on the crystal's structure and ground state.", "In a chromate or an alkali metal's vanadate, the gap in r²SCAN can be too wide, as four were by 15 to 23% in our tests."], "caution": "The crystal's structure or ground state is in some doubt; see the notes after the results.", "values": {"surface_energy_J_per_m2": 0.26, "ionisation_energy_eV": 6.71, "electron_affinity_eV": 3.26, "ionisation_energy_hse06_eV": 7.5, "electron_affinity_hse06_eV": 2.82, "gap_at_face_eV": 3.2, "filled_surface_states_above_valence_top_eV": 0.25, "tensile_surface_stress_averaged_over_directions_N_per_m": 0.2, "outer_atoms_move_out_from_slab_middle_A": {"O": 0.0}}, "structure": {"cell": {"a": 5.303, "b": 11.381, "c": 5.702}, "sites": [["Rb", "4d", 0.068, 0.1009, 0.25], ["V", "4d", 0.4666, 0.8346, 0.25], ["O", "4c", 0.4318, 0.25, 0], ["O", "4d", 0.1579, 0.8497, 0.25], ["O", "4d", 0.3975, 0.4633, 0.25]], "relaxed_in": "r²SCAN", "starting_structure": "a measured one from the Crystallography Open Database", "slab": {"atoms": 40, "thickness_A": 22.8, "surface_cell": {"a": 5.3, "b": 5.7, "gamma": 90.0}}}, "ground_state": {"method": "r²SCAN", "program": "dft", "energy_above_hull_meV_per_atom": 0, "magnetic_order": "none"}, "notes_on_the_results": {"notes": ["The remaining notes are on the crystal's structure and ground state.", "Learned potentials relaxed some other structures of this formula and put them higher, and DFT didn't calculate them, so one may still be lower."]}, "run_times": {"this_property": ["The learned potential PET-OMat, first guess at the structure, which DFT may not use (20 atoms): 11 s on 4 vCPUs (AMD EPYC).", "The learned potential PET-OMat, screening and relaxations of candidate slabs, 3 runs (at most 128 atoms): from 86 s (1 face) to 15 min (12 faces) on 16 vCPUs, summing to 18 min.", "r²SCAN relaxation in a fixed cell, 6 runs (cell with vacuum): from 6 s (20 atoms, 12 k-points, 6 steps) to 69 s (100 atoms, 6 k-points, 7 steps) on 16 vCPUs, summing to 2.9 min.", "r²SCAN single point, 5 runs (cell with vacuum): from 11 s (40 atoms, 16 k-points) to 42 s (100 atoms, 8 k-points) on 16 vCPUs, summing to 2.0 min.", "r²SCAN single point, 7 runs: from 13 s (20 atoms, 9 k-points, cell with vacuum) to 60 s (40 atoms, 8 k-points, cell with vacuum) on 4 vCPUs (Intel Xeon), summing to 3.3 min.", "r²SCAN single point with band energies, 3 runs (cell with vacuum): from 36 s (40 atoms, 16 k-points, bands at 28 k-points) to 2.9 min (100 atoms, 8 k-points, bands at 18 k-points) on 16 vCPUs (Intel Xeon), summing to 4.4 min.", "r²SCAN single point with band energies, 2 runs (20 atoms, bands at 1 k-point): 12 s (18 k-points) and 14 s (24 k-points) on 4 vCPUs (Intel Xeon).", "HSE06 single point with band energies (20 atoms, 18 k-points, bands at 4 k-points): 16 s on 16 vCPUs (Intel Xeon).", "HSE06 single point, 3 runs (cell with vacuum): from 17 s (20 atoms, 9 k-points) to 2.2 min (40 atoms, 6 k-points) on 16 vCPUs (Intel Xeon), summing to 4.1 min.", "Together these used 8.8 vCPU-hours.", "These runs were for 3 cuts of its faces together."]}}